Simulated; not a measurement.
{"formula": "Pd2AgTl", "space_group": "P4/mmm", "property": "relaxed structure and formation energy", "method": {"name": "r²SCAN", "program": "dft", "known_error": "On alloys and other crystals with few anions or none in our tests, it missed measured formation enthalpies by 0.05 eV per atom and volumes by 1.5% on average. Its competing phases and elements may have used any of our builds. Put on one zero, their energies agreed within 0.13 meV per atom in nine of ten, but about one magnetic run in fifty ended in another state."}, "notes": ["A learned potential took the relaxation's first steps, and DFT finished it. No distortion of lower symmetry was looked for, except any that an order of spins or orbitals brings, so the crystal may be unstable against one.", "The values with spin–orbit coupling rest on a further run, with no atom moved. All the others leave it out.", "The hull is built from a list of measured and predicted phases of these elements, in the same method. Most of those were relaxed by a learned potential and then loosely by DFT, which in a few left the potential's cell as it was.", "In our tests the cohesive energies of 22 transition metals missed by 0.4 eV per atom on average, and a compound carries its elements' errors in proportion.", "Without spin–orbit coupling, which lowers free atoms of Tl, Pb, Bi and Po, the cohesive energy is too high.", "The states at the Fermi level are averaged over about 0.1 eV.", "The formation energy is relative to fcc Pd (ferromagnetic in r²SCAN, unlike the real metal; the moments lower that metal by about 10 meV per Pd atom), fcc Ag and hcp Tl."], "structure": {"cell": {"a": 4.235, "c": 3.841}, "sites": [["Pd", "2e", 0, 0.5, 0.5], ["Ag", "1a", 0, 0, 0], ["Tl", "1c", 0.5, 0.5, 0]], "relaxed_in": "r²SCAN", "before_relaxation": {"source": "a calculated one from the Open Quantum Materials Database", "space_group": "P4/mmm", "cell": {"a": 4.261, "c": 3.877}, "sites": [["Pd", "2e", 0, 0.5, 0.5], ["Ag", "1a", 0, 0, 0], ["Tl", "1c", 0.5, 0.5, 0]]}}, "values": {"formation_energy_eV_per_atom": -0.204, "energy_above_hull_meV_per_atom": 0, "cohesive_energy_eV_per_atom": 3.49, "band_gap_eV": 0.0, "states_at_fermi_level_per_eV_per_atom": 0.15, "unenhanced_sommerfeld_coefficient_mJ_per_K2_per_mol_of_atoms": 0.36, "density_g_per_cm3": 12.65, "volume_Å3_per_atom": 17.23, "magnetic_order": "none", "formation_energy_with_spin_orbit_eV_per_atom": -0.208, "band_gap_with_spin_orbit_eV": 0.0, "states_at_fermi_level_with_spin_orbit_per_eV_per_atom": 0.17, "dimensions_of_bonding": 3, "is_polar": false, "nearest_neighbours_Å": {"Pd–Ag": 2.86, "Pd–Tl": 2.86}, "neighbours": {"Pd": "4 Ag at 2.86 Å, 4 Tl at 2.86 Å and 4 Pd at 2.99 Å [cuboctahedron]", "Ag": "8 Pd at 2.86 Å and 4 Tl at 2.99 Å [cuboctahedron]", "Tl": "8 Pd at 2.86 Å and 4 Ag at 2.99 Å [cuboctahedron]"}, "shortest_distances_of_other_pairs_Å": {"Ag–Ag": 3.84, "Tl–Tl": 3.84}, "lowest_mixture_of_other_formulas": [{"formula": "Pd3Tl2", "space_group": "P6_3/mmc", "share_of_atoms": 0.556, "formation_energy_eV_per_atom": -0.272, "structure_is_by_analogy": true}, {"formula": "PdAg3", "space_group": "P4/mmm", "share_of_atoms": 0.333, "formation_energy_eV_per_atom": -0.075, "structure_is_by_analogy": true}, {"formula": "Pd3Tl", "space_group": "I4/mmm", "share_of_atoms": 0.111, "formation_energy_eV_per_atom": -0.248, "structure_is_from": "the Materials Project"}], "energy_above_that_mixture_meV_per_atom": -1}, "notes_on_the_results": {"notes": ["Another structure of this formula, one from the Materials Project in space group Fm-3m, lies 19 meV per atom above the crystal.", "The relaxed crystal is itself among the listed phases, one from OQMD.", "No lower state came from starting with parallel spins.", "Its electrons could fill whole bands, but these overlap the next by at least 1.94 eV."]}, "run_times": {"relaxation_and_ground_state": ["The learned potential PET-MAD, first guess at the structure, which DFT may not use (4 atoms): 13 s on 4 vCPUs (AMD EPYC).", "r²SCAN single point, 4 runs (4 atoms): from 6 s to 7 s (both of those: 432 k-points, spin-polarised, light settings) on 4 vCPUs (Intel Xeon), summing to 26 s.", "r²SCAN relaxation (4 atoms, 504 k-points, 6 steps): 15 s on 4 vCPUs (Intel Xeon).", "r²SCAN relaxation (4 atoms, 2,904 k-points, 6 steps): 11 s on 16 vCPUs (Intel Xeon).", "r²SCAN single point with band energies (4 atoms, 640 k-points, bands at 291 k-points): 11 s on 4 vCPUs (Intel Xeon).", "r²SCAN single point with density of states (4 atoms, 2,000 k-points): 11 s on 4 vCPUs (Intel Xeon).", "r²SCAN+SOC single point with density of states (4 atoms, 2,000 k-points): 18 s on 16 vCPUs (Intel Xeon).", "Together these used 13 vCPU-minutes."]}}